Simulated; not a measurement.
{"formula": "Cs3TeF8", "space_group": "I-42m", "property": "orbital make-up of the electronic states", "method": {"name": "r²SCAN, with Löwdin's projections of the states", "program": "our DFT code", "known_error": "In our tests on 61 crystals, our DFT code and VASP agreed within 0.05 eV on a centre and 1 point on a share nine times in ten, but another choice of orbitals often changes a share by 10 to 60% of itself, and typically moves a centre by 0.1 eV, or by 0.3 for an early metal's d and 0.7 for a metal's p."}, "notes": ["Our DFT code projects the states on free atoms' orbitals, made orthogonal by Löwdin's method, and our own script averages over energy, so counts and shares are approximate.", "A shell's centre is the mean energy of the middle 80% of its filled states, over all its element's atoms, and its marks are the means around their 10% and 90% points. Its count includes its share of the bonds, so a formally empty shell has one too.", "What a shell has below the lowest energy that is counted, as in the 2s bands of N, O and F, is left out, so its count can be short.", "Energies are from the valence-band top, and states are counted down to −12 eV, or −17 for Cs 5p and Te 5s. A shell may have gaps between its marks, so its centre is a mean and needn't be a level. Weight in a distant band can pull a mark far out, and the centre too.", "The shares of the highest filled and the lowest empty state are means over any states that are degenerate with them. Those within 0.3 eV can differ, since a flatter band nearby can outweigh that state.", "The rest of the states lies in shells that aren't named, such as most elements' outer s, or in no orbital, as between the atoms. Most metals' empty p shells aren't projected on, so their neighbours' counts and shares take in part of that weight.", "The empty d shell of Cs isn't projected on, so the other atoms' shares take in part of that weight.", "These states are calculated without spin–orbit coupling, which would split Cs 5p and Te 5p.", "The remaining notes are on the crystal's structure and ground state.", "r²SCAN can choose the wrong magnetic order, or give one to a crystal that really has none."], "caution": "The crystal's structure or ground state is in some doubt; see the notes after the results.", "values": {"filled_shells": {"Cs 5p": {"electrons_per_atom": 5.9, "centre_eV": -7.13, "lower_mark_eV": -7.7, "upper_mark_eV": -5.8}, "Te 5s": {"electrons_per_atom": 1.4, "centre_eV": -9.48, "lower_mark_eV": -11.6, "upper_mark_eV": 0.0}, "Te 5p": {"electrons_per_atom": 1.3, "centre_eV": -6.53, "lower_mark_eV": -7.2, "upper_mark_eV": -6.2}, "F 2p": {"electrons_per_atom": 5.6, "centre_eV": -3.79, "lower_mark_eV": -6.2, "upper_mark_eV": -2.5}}, "shares_within_0.3_eV_of_the_valence_band_top_percent": {"F 2p": 62, "Te 5s": 32, "the rest": 5}, "shares_within_0.3_eV_of_the_conduction_band_bottom_percent": {"F 2p": 62, "Te 5s": 33, "the rest": 5}, "shares_of_the_highest_filled_state_percent": {"F 2p": 63, "Te 5s": 32, "the rest": 4}, "shares_of_the_lowest_empty_state_percent": {"F 2p": 61, "Te 5s": 31, "the rest": 8}}, "structure": {"cell": {"a": 7.211, "c": 9.209}, "sites": [["Cs", "2a", 0, 0, 0], ["Cs", "4d", 0, 0.5, 0.25], ["Te", "2b", 0, 0, 0.5], ["F", "8i", 0.1202, 0.1202, 0.3147], ["F", "8i", 0.1945, 0.1945, 0.5645]], "relaxed_in": "r²SCAN", "starting_structure": "a calculated one from the Alexandria database"}, "ground_state": {"method": "r²SCAN", "program": "our DFT code", "energy_above_hull_meV_per_atom": 39, "magnetic_order": "antiferromagnetic"}, "notes_on_the_results": {"notes": ["The highest energy at which Cs 5p holds most of the states is −6.76 eV, with no empty range between that and the next filled states.", "The remaining notes are on the crystal's structure and ground state.", "Another structure of this formula, one built by analogy with a form of Cs₃BiF₈, in space group P6_3mc, lies 37 meV per atom below the crystal.", "Where a spin is spread over several atoms, as here, the gap in r²SCAN was typically about half of HSE06's in our tests.", "By the formula's charges, its Te has a partly filled s shell, so in the real crystal those ions may split into two valences, and have no moments. In our tests the lowest forms of BaBiO₃, SrBiO₃ and BiO₂ had two Bi sites and no moments."]}, "run_times": {"this_property": ["Our DFT code, r²SCAN single point with density of states (24 atoms, 4×4×4 k-mesh, 384-point k-mesh for the density of states, spin-polarised): 2.6 min on 16 vCPUs (Intel Xeon)."]}}